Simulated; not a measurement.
{"formula": "LiVOsSi", "space_group": "F-43m", "property": "band gap", "method": {"name": "HSE06, without phonons or spin–orbit coupling, but for the values that name the coupling", "program": "dft", "known_error": "In our tests on 13 compounds of Ru, Rh or Os without moments, to which it gave under 2.3 eV, HSE06's gap was always wider than the measured one, by 0.35 eV on average."}, "notes": ["HSE06's band edges were sought on its k-mesh, at points where the ground state's bands lie at or near their edges, and where its own levels pointed to a narrower gap. So a place that symmetry doesn't fix is usually taken from those bands, and is only rough.", "The change that spin–orbit coupling makes to the gap is from HSE06 made self-consistent with it.", "Coordinates of k are in the reciprocal axes of the conventional cell."], "values": {"band_gap_eV": 0.91, "gap_type": "indirect", "valence_top_at": "L", "conduction_bottom_at": "near k = (0.6, 0.6, 0)", "least_direct_gap_eV": 1.54, "least_direct_gap_at": "near k = (0.8, 0.46, 0)", "band_gap_with_spin_orbit_eV": 0.71, "least_direct_gap_with_spin_orbit_eV": 1.33}, "structure": {"cell": {"a": 5.847}, "sites": [["Li", "4a", 0, 0, 0], ["V", "4c", 0.25, 0.25, 0.25], ["Os", "4b", 0.5, 0.5, 0.5], ["Si", "4d", 0.75, 0.75, 0.75]], "relaxed_in": "r²SCAN", "starting_structure": "a calculated one from the Open Quantum Materials Database"}, "ground_state": {"method": "r²SCAN", "program": "dft", "energy_above_hull_meV_per_atom": 0, "band_gap_eV": 0.3, "band_gap_with_spin_orbit_eV": 0.23, "magnetic_order": "none"}, "run_times": {"this_property": ["HSE06 single point with band energies, 2 runs (4 atoms): 6 s (4×4×4 k-mesh, bands at 2 k-points) and 13 s (7×7×7 k-mesh, bands at 7 k-points) on 16 vCPUs (AMD EPYC).", "HSE06+SOC single point with band energies (4 atoms, 4×4×4 k-mesh, bands at 2 k-points): 24 s on 16 vCPUs (AMD EPYC).", "Together these used 11 vCPU-minutes."]}}